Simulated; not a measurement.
{"formula": "Ti6VAl3", "space_group": "P2_1/m", "property": "Bader charges", "method": {"name": "r²SCAN, with Bader's analysis of the density", "program": "our DFT code", "known_error": "In our tests on over 100 crystals, our DFT code's and VASP's mean charges of an element differed by 0.01 e in the median, and by about 0.3 e at most, in perchlorates, where our DFT code's match a calculation with all the electrons."}, "notes": ["Sites are numbered by element in the order of the structure's list, and are given only where an element's atoms differ by 0.05 e or more.", "A Bader charge is not an oxidation state: in a salt it's usually smaller, and in an alloy it also counts how the atoms share the space.", "Our own script averages the atoms' charges, and gives any maximum of the density on a bond between two like atoms of a non-metal or metalloid to those atoms.", "Electrons between the atoms, as in an electride, count as an atom's unless the density has a maximum there.", "The remaining notes are on the crystal's structure and ground state.", "r²SCAN can give a metal moments that are too large, or that the real one lacks, and can choose the wrong order."], "structure": {"cell": {"a": 7.721, "b": 4.604, "c": 9.889, "beta": 111.19}, "sites": [["Ti", "2e", 0.0435, 0.25, 0.4254], ["Ti", "2e", 0.2528, 0.25, 0.0213], ["Ti", "2e", 0.3545, 0.25, 0.3256], ["Ti", "2e", 0.423, 0.25, 0.6211], ["Ti", "2e", 0.6493, 0.25, 0.2206], ["Ti", "2e", 0.8432, 0.25, 0.8291], ["V", "2e", 0.5448, 0.25, 0.9109], ["Al", "2e", 0.1326, 0.25, 0.7257], ["Al", "2e", 0.735, 0.25, 0.5305], ["Al", "2e", 0.9449, 0.25, 0.125]], "relaxed_in": "r²SCAN", "starting_structure": "a calculated one from the Alexandria database"}, "values": {"mean_charges_e": {"Ti": 0.63, "V": -0.68, "Al": -1.04}, "charges_of_unlike_sites_e": {"Ti1": 0.72, "Ti2": 0.66, "Ti3": 0.6, "Ti4": 0.55, "Ti5": 0.66, "Ti6": 0.62, "Al1": -0.99, "Al2": -1.19, "Al3": -0.95}, "mean_basin_volumes_Å3": {"Ti": 13.8, "V": 19.1, "Al": 20.6}}, "ground_state": {"method": "r²SCAN", "program": "our DFT code", "energy_above_hull_meV_per_atom": 37, "magnetic_order": "antiferromagnetic"}, "run_times": {"this_property": ["Our DFT code, r²SCAN single point with Bader charges (40 atoms, 144 k-points, spin-polarised): 3.3 min on 16 vCPUs (AMD EPYC)."]}}